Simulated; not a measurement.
{"series": "elimination from an adsorbed fragment, as the site changes (reaction: SnH₃* + H* → SnH₂* + H₂(g); crystal: Si; face: (001)-2×1; cover of the other sites: H)", "what_changes": "the site", "about": "These values are gathered from the members' own records, and the series may have further members that aren't given here. A pair of members is compared in the methods that have both. The methods disagree on it if two put it in opposite orders, each by more than any stated margin, and it's otherwise too close to tell if one is within that margin. Signs are counted likewise. A percentage is null where the mean size is within the margin. Agreement between methods doesn't show that they're right.", "quantities": [{"quantity": "the reaction energy, in eV", "methods_and_checks": ["Plane-wave PAW DFT on slabs in VASP 6.6.1, with no zero-point terms. A learned potential proposed the structures, r²SCAN+rVV10 converged them, and any other method is a single point on those. This sort of step hasn't been checked against measurements. Where 17 of our saddles' energies from the gas were set against experiments, mostly for small molecules on silicon and metals, r²SCAN+rVV10 was off by 0.38 eV on average (70% of their mean size), and too low in 16. On the same structures the error was 0.30 eV (55%) in rev-vdW-DF2, 0.28 eV (51%) in RPBE. These checks, and any counts of repeated searches, are from calculations in our DFT code, another code. On our DFT code's structures for 81 cases, VASP's barriers and energies differed from that code's by a mean 0.016 eV in r²SCAN+rVV10 (1.4% of their mean size), by 0.009 eV or less in HSE06-D3(BJ) and RPBE (under 1%), and by 0.031 eV in rev-vdW-DF2 (3%). In the 38 quickest of 64 cases that were repeated whole, r²SCAN+rVV10's values differed by a median 0.013 eV (1%). But three of those searches ended with another path or site, and had values up to fourfold, or 1.5 eV, apart. RPBE has no dispersion term, so can put a state that dispersion binds, as it does a large adsorbed molecule, far too high. The methods' agreement is therefore also counted without it."], "members": [{"member": "at neighbouring atoms of two dimers in one row (Si–SnH₃ and Si–H)", "r²SCAN+rVV10": 0.74, "HSE06-D3(BJ)": 0.77, "rev-vdW-DF2": 0.6, "RPBE": 0.57}, {"member": "at the two atoms of one dimer (Si–SnH₃ and Si–H)", "note": "Its own record lists a doubt.", "r²SCAN+rVV10": 1.06, "HSE06-D3(BJ)": 1.13, "rev-vdW-DF2": 0.97, "RPBE": 0.9}], "agreement": {"margin": 0.03, "all methods but RPBE": {"on_each_member's_sign": {"agree": 2, "disagree": 0}, "on_each_pair's_order": {"agree": 1, "disagree": 0}}, "all methods": {"on_each_member's_sign": {"agree": 2, "disagree": 0}, "on_each_pair's_order": {"agree": 1, "disagree": 0}}, "HSE06-D3(BJ) against r²SCAN+rVV10": {"on_each_member's_sign": {"agree": 2, "disagree": 0}, "on_each_pair's_order": {"agree": 1, "disagree": 0}, "mean_difference": 0.05, "mean_absolute_difference_as_percent_of_the_mean_size": 5.6, "mean_absolute_difference_in_changes_between_members_as_percent_of_their_mean_size": 12.5}, "rev-vdW-DF2 against r²SCAN+rVV10": {"on_each_member's_sign": {"agree": 2, "disagree": 0}, "on_each_pair's_order": {"agree": 1, "disagree": 0}, "mean_difference": -0.115, "mean_absolute_difference_as_percent_of_the_mean_size": 12.8, "mean_absolute_difference_in_changes_between_members_as_percent_of_their_mean_size": 15.6}, "RPBE against r²SCAN+rVV10": {"on_each_member's_sign": {"agree": 2, "disagree": 0}, "on_each_pair's_order": {"agree": 1, "disagree": 0}, "mean_difference": -0.165, "mean_absolute_difference_as_percent_of_the_mean_size": 18.3, "mean_absolute_difference_in_changes_between_members_as_percent_of_their_mean_size": 3.1}}}]}